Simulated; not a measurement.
{"formula": "Rb2CrCl3F", "space_group": "Immm", "property": "refractive index and optical absorption", "method": {"name": "r²SCAN+U+rVV10 by independent particles, moved to HSE06's gap, without excitons, local fields, phonons or spin–orbit coupling", "program": "dft", "known_error": "We have no test on magnets, and in our tests on 54 other crystals with direct gaps over 1.2 eV, it missed the refractive index measured below the gap by 3% on average."}, "notes": ["The onsets share the error of HSE06's gap. In our tests on 44 magnetic insulators of 3d metals, HSE06 missed the measured gap, mostly an edge of absorption, by 0.7 eV on average, and was usually too wide.", "The remaining notes are on the crystal's structure and ground state.", "In our tests on five chlorides and bromides, the gap in r²SCAN with a U was up to 1.5 eV too narrow. We have tested no fluoride, whose gap may be several eV too narrow.", "r²SCAN+U+rVV10 can choose the wrong magnetic order, or give one to a crystal that really has none."], "caution": "Some of these results are doubtful; see the notes after them.", "values": {"refractive_index_at_long_wavelengths": 1.65, "electronic_permittivity": 2.73, "refractive_index_at_589_nm": 1.68, "refractive_index_at_589_nm_by_polarisation": {"along a": 1.6, "along b": 1.78, "along c": 1.67}, "birefringence_at_long_wavelengths": 0.126, "birefringence_at_589_nm": 0.173, "abbe_number": 22, "onset_of_direct_absorption_at_1_per_μm_eV": 3.23, "onset_above_band_gap_eV": 0.53, "onset_of_direct_absorption_at_10_per_μm_eV": 3.41, "direct_absorption_at_589_nm_per_μm": 0, "efficiency_of_an_ideal_solar_cell_0.5_μm_thick_by_direct_absorption_percent": 2.1}, "structure": {"cell": {"a": 4.012, "b": 5.201, "c": 16.649}, "sites": [["Rb", "4i", 0, 0, 0.3509], ["Cr", "2a", 0, 0, 0], ["Cl", "2d", 0.5, 0, 0.5], ["Cl", "4i", 0, 0, 0.155], ["F", "2b", 0, 0.5, 0.5]], "relaxed_in": "r²SCAN+U+rVV10 (U = 1 eV on Cr)", "starting_structure": "a calculated one from the Alexandria database"}, "ground_state": {"method": "r²SCAN+U+rVV10", "program": "dft", "energy_above_hull_meV_per_atom": 19, "magnetic_order": "antiferromagnetic"}, "notes_on_the_results": {"notes": ["Every transition is moved up by 1.68 eV, which makes the least direct gap 3.23 eV, as in HSE06. The band gap in HSE06 is 2.70 eV, and without phonons nothing is absorbed between the two.", "The transition across r²SCAN+U+rVV10's least direct gap is forbidden or nearly so: its Kane energy 2|p|²/m is under 0.01 eV. No transition at that point up to 3.0 eV higher has a mean Kane energy of 1 eV.", "Some polarisation reaches 1 per μm at 3.23 eV, but from 4.17 to 5.38 eV none does, and only at 6.29 eV do they all. By axis, it is first reached at 6.29 eV along a, 3.23 eV along b and 5.39 eV along c. In between, the strongest absorption falls back to 0.00 per μm, at 4.35 eV.", "Up to 10 eV, the mean ε₂, smoothed by 0.1 eV, has peaks of 1.0 at 3.5 eV, 0.71 at 6.4 eV and 0.95 at 7.4 eV.", "Sunlight (AM1.5G) offers 4.0 mA/cm² above the band gap of 2.70 eV, of which a film 500 nm thick on a mirror, with no reflection at its front, absorbs 1.0 by direct transitions. With only the radiative loss of a perfect absorber with that gap, a film's efficiency would be 2.1%. With so indirect a gap a real film also absorbs with a phonon's help, as silicon does, and could be far more efficient. That is as uncertain as the absorption near the edge.", "The shift exceeds the gap that it corrects, so the strength of the absorption near the edge is uncertain. Where that absorption is strong, the index is uncertain too, even at long wavelengths. In a magnet one shift for all transitions is crude, and those within an ion's own shell, which colour many such crystals, are missing.", "A weaker band lies below the main absorption, and the onset at 1 per μm may be either's.", "The remaining notes are on the crystal's structure and ground state.", "The lowest calculated mixture of competing phases rests on the fitted energy of Cr, with which that metal's compounds are usually off by 0.1 eV for each of its atoms, and seldom by over 0.3. Alloys and other metal-rich compounds of Cr are left out in r²SCAN+U+rVV10, and one of them might lower the mixture."]}, "run_times": {"this_property": ["HSE06 single point with band energies (14 atoms, 30 k-points, bands at 4 k-points, spin-polarised): 41 s on 16 vCPUs (Intel Xeon).", "r²SCAN+U+rVV10 single point with independent-particle optics (14 atoms, 144 k-points, 72-point k-mesh for the optics, 134 bands, k·p interpolation between the k-points, spin-polarised): 26 s on 16 vCPUs (AMD EPYC).", "r²SCAN+U+rVV10 single point with independent-particle optics (14 atoms, 144 k-points, 1 k-point for the optics, 35 empty bands, spin-polarised): 42 s on 16 vCPUs (Intel Xeon).", "Together these used 29 vCPU-minutes."]}}